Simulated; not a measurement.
{"formula": "Ti2VFe3", "space_group": "P4/mmm", "property": "electric field gradients and quadrupole couplings", "method": {"name": "r²SCAN", "program": "dft", "known_error": "In our tests on 74 crystals, none a known magnet or with a U, 83 quadrupole couplings lay typically 10% from the measured ones, but small ones can be far off, and in four salts with nearly degenerate d orbitals Fe's Mössbauer splittings were mostly 1.6 to 3 times too large."}, "notes": ["The gradients are for atoms at rest. Vzz is the tensor's principal value of largest size. A coupling is the size of eQVzz/h, for the isotope's tabulated quadrupole moment Q (Stone, IAEA, INDC(NDS)-0833, 2021). A site's number counts its element's sites in the structure's order.", "The gradients are those of the magnetic state, whose order, uneven filling of the orbitals or slight distortion can give a site a gradient or an asymmetry that the structure's symmetry forbids. Where it makes a site's atoms differ, the largest is given. An NQR line leaves out the hyperfine field of that order, which would split it.", "The remaining notes are on the crystal's structure and ground state.", "r²SCAN puts the magnetic metals Cr, Fe and Co too low in energy beside many of their compounds, so one that has been made can seem unstable, most of all where that element is among its competing phases.", "r²SCAN can give a metal moments that are too large, or that the real one lacks, and can choose the wrong order."], "caution": "Some of these results are doubtful; see the notes after them.", "values": {"sites": {"Ti": {"Vzz_1e21_V_per_m2": -0.12, "asymmetry": 0.0, "isotope": "49Ti", "quadrupole_coupling_size_MHz": 0.697, "highest_NQR_line_MHz": 0.149}, "V": {"Vzz_1e21_V_per_m2": -0.17, "asymmetry": 0.0, "Vzz_axis": "along c", "isotope": "51V", "quadrupole_coupling_size_MHz": 0.214, "highest_NQR_line_MHz": 0.046}, "Fe1": {"Vzz_1e21_V_per_m2": 0.65, "asymmetry": 0.0}, "Fe2": {"Vzz_1e21_V_per_m2": -0.49, "asymmetry": 0.0}}}, "structure": {"cell": {"a": 2.977, "c": 8.987}, "sites": [["Ti", "2g", 0, 0, 0.3336], ["V", "1a", 0, 0, 0], ["Fe", "1d", 0.5, 0.5, 0.5], ["Fe", "2h", 0.5, 0.5, 0.158]], "relaxed_in": "r²SCAN", "starting_structure": "a calculated one from the Alexandria database"}, "ground_state": {"method": "r²SCAN", "program": "dft", "energy_above_hull_meV_per_atom": 20, "magnetic_order": "ferrimagnetic"}, "notes_on_the_results": {"notes": ["By Löwdin's projections, V's d orbitals hold 3.93 electrons, and dxy + dx²−y² − (dxz + dyz)/2 − dz² is −0.01, with z along the axis of Vzz. These counts move charge from anions to cations, so they compare only between sites with like neighbours, and to about 0.03 electron. A positive imbalance makes Vzz more positive, but uneven p orbitals, which aren't counted, often outweigh it.", "At Ti, Fe1 and Fe2, a coarser mesh of k-points may change the gradient by up to a quarter, or by 0.04 × 10²¹ V/m² where it is small."]}, "run_times": {"this_property": ["r²SCAN single point with electric field gradients, 2 runs (6 atoms, spin-polarised): 37 s (2,250 k-points) and 58 s (4,800 k-points) on 16 vCPUs (AMD EPYC).", "r²SCAN single point (6 atoms, 1,152 k-points, spin-polarised): 72 s on 4 vCPUs (AMD EPYC).", "Together these used 30 vCPU-minutes."]}}